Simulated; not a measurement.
{"formula": "CdZnSe2", "space_group": "Pnma", "property": "infrared spectrum", "method": {"name": "r²SCAN+rVV10, from the harmonic vibrations at Γ and the Born charges, with the response to a field in r²SCAN", "program": "dft", "known_error": "In our tests of r²SCAN on 200 measured infrared and Raman lines of 41 crystals, half of the frequencies were within 1.6% and nine in ten within 7%, soft ones worst, but no intensity was compared with a measurement."}, "notes": ["By symmetry, the optical modes are 8Ag + 4B1g + 8B2g + 4B3g, seen in Raman spectra alone; 7B1u + 3B2u + 7B3u, seen in infrared spectra alone; and 4Au, seen in neither.", "Only a few kinds of bond are examined in naming a mode's motion, so it may also stretch others.", "The lines are at their harmonic, transverse frequencies, and a negative one is imaginary. Stability away from Γ wasn't calculated. Intensities are areas, averaged over directions and for a mole of the formula as it's written. A relative one has the largest as 100, and is null where symmetry forbids the line. Brackets give the direction of the field that is absorbed. Only the main shares of the kinetic energy are given.", "The remaining notes are on the crystal's structure and ground state.", "The gap in r²SCAN+rVV10 is typically 20 to 30% too narrow, by our tests."], "values": {"infrared_active_lines": 17, "strongest_line_cm-1": null, "as_calculated_for_the_unstable_structure": {"strongest_line_cm-1": 160, "its_intensity_km_per_mol": 275, "total_intensity_km_per_mol": 783, "highest_polar_longitudinal_frequency_cm-1": 243, "lines": [{"frequency_cm-1": -32, "symmetry": "B1g", "relative_intensity": null, "raman_active": true, "kinetic_energy": "Se 51%, Cd 38%"}, {"frequency_cm-1": 8, "symmetry": "Au", "relative_intensity": null, "raman_active": false, "kinetic_energy": "Cd 59%, Se 40%"}, {"frequency_cm-1": 23, "symmetry": "B3g", "relative_intensity": null, "raman_active": true, "kinetic_energy": "Cd 63%, Se 37%"}, {"frequency_cm-1": 25, "symmetry": "Ag", "relative_intensity": null, "raman_active": true, "kinetic_energy": "Cd 54%, Se 31%, Zn 15%"}, {"frequency_cm-1": 41, "symmetry": "Ag", "relative_intensity": null, "raman_active": true, "kinetic_energy": "Cd 44%, Se 34%, Zn 22%"}, {"frequency_cm-1": 42, "symmetry": "B2g", "relative_intensity": null, "raman_active": true, "kinetic_energy": "Cd 93%"}, {"frequency_cm-1": 43, "symmetry": "B1u (∥ c)", "relative_intensity": 0, "raman_active": false, "kinetic_energy": "Cd 53%, Se 37%"}, {"frequency_cm-1": 44, "symmetry": "Au", "relative_intensity": null, "raman_active": false, "kinetic_energy": "Se 54%, Zn 42%"}, {"frequency_cm-1": 49, "symmetry": "B2u (∥ b)", "relative_intensity": 7, "raman_active": false, "kinetic_energy": "Se 41%, Cd 34%, Zn 25%"}, {"frequency_cm-1": 53, "symmetry": "B1g", "relative_intensity": null, "raman_active": true, "kinetic_energy": "Zn 38%, Se 35%, Cd 27%"}, {"frequency_cm-1": 58, "symmetry": "B3g", "relative_intensity": null, "raman_active": true, "kinetic_energy": "Zn 51%, Se 48%"}, {"frequency_cm-1": 62, "symmetry": "B2g", "relative_intensity": null, "raman_active": true, "kinetic_energy": "Cd 44%, Se 39%, Zn 17%"}, {"frequency_cm-1": 73, "symmetry": "Ag", "relative_intensity": null, "raman_active": true, "kinetic_energy": "Se 36%, Zn 33%, Cd 31%"}, {"frequency_cm-1": 78, "symmetry": "B3u (∥ a)", "relative_intensity": 0, "raman_active": false, "kinetic_energy": "Cd 76%, Se 17%"}, {"frequency_cm-1": 79, "symmetry": "B3u (∥ a)", "relative_intensity": 0, "raman_active": false, "kinetic_energy": "Zn 42%, Se 34%, Cd 24%"}, {"frequency_cm-1": 89, "symmetry": "B2g", "relative_intensity": null, "raman_active": true, "kinetic_energy": "Se 56%, Zn 44%"}, {"frequency_cm-1": 91, "symmetry": "B1u (∥ c)", "relative_intensity": 29, "raman_active": false, "kinetic_energy": "Cd 57%, Se 34%"}, {"frequency_cm-1": 110, "symmetry": "B3u (∥ a)", "relative_intensity": 0, "raman_active": false, "kinetic_energy": "Se 67%, Zn 25%"}, {"frequency_cm-1": 113, "symmetry": "Ag", "relative_intensity": null, "raman_active": true, "kinetic_energy": "Se 64%, Cd 20%, Zn 15%"}, {"frequency_cm-1": 143, "symmetry": "B2g", "relative_intensity": null, "raman_active": true, "kinetic_energy": "Se 81%"}, {"frequency_cm-1": 144, "symmetry": "B1u (∥ c)", "relative_intensity": 1, "raman_active": false, "kinetic_energy": "Se 52%, Zn 44%"}, {"frequency_cm-1": 158, "symmetry": "B2g", "relative_intensity": null, "raman_active": true, "kinetic_energy": "Zn 44%, Se 36%, Cd 21%"}, {"frequency_cm-1": 159, "symmetry": "B1u (∥ c)", "relative_intensity": 21, "raman_active": false, "kinetic_energy": "Se 65%, Zn 28%"}, {"frequency_cm-1": 160, "symmetry": "B2u (∥ b)", "relative_intensity": 100, "raman_active": false, "kinetic_energy": "Se 51%, Zn 33%, Cd 16%", "motion": "stretches Zn–Se"}, {"frequency_cm-1": 162, "symmetry": "Au", "relative_intensity": null, "raman_active": false, "kinetic_energy": "Se 57%, Cd 33%"}, {"frequency_cm-1": 162, "symmetry": "B3g", "relative_intensity": null, "raman_active": true, "kinetic_energy": "Se 64%, Cd 36%"}, {"frequency_cm-1": 163, "symmetry": "B1g", "relative_intensity": null, "raman_active": true, "kinetic_energy": "Se 51%, Cd 30%, Zn 19%"}, {"frequency_cm-1": 166, "symmetry": "Au", "relative_intensity": null, "raman_active": false, "kinetic_energy": "Se 49%, Zn 47%", "motion": "stretches Zn–Se"}, {"frequency_cm-1": 169, "symmetry": "B2u (∥ b)", "relative_intensity": 2, "raman_active": false, "kinetic_energy": "Se 61%, Zn 22%, Cd 17%", "motion": "stretches Zn–Se"}, {"frequency_cm-1": 171, "symmetry": "B3u (∥ a)", "relative_intensity": 15, "raman_active": false, "kinetic_energy": "Se 83%, Cd 16%"}, {"frequency_cm-1": 175, "symmetry": "B3g", "relative_intensity": null, "raman_active": true, "kinetic_energy": "Se 51%, Zn 49%", "motion": "stretches Zn–Se"}, {"frequency_cm-1": 176, "symmetry": "Ag", "relative_intensity": null, "raman_active": true, "kinetic_energy": "Se 84%"}, {"frequency_cm-1": 178, "symmetry": "B1g", "relative_intensity": null, "raman_active": true, "kinetic_energy": "Se 63%, Zn 32%", "motion": "stretches Zn–Se"}, {"frequency_cm-1": 185, "symmetry": "B1u (∥ c)", "relative_intensity": 0, "raman_active": false, "kinetic_energy": "Se 46%, Cd 44%"}, {"frequency_cm-1": 190, "symmetry": "B3u (∥ a)", "relative_intensity": 33, "raman_active": false, "kinetic_energy": "Se 53%, Cd 41%"}, {"frequency_cm-1": 190, "symmetry": "Ag", "relative_intensity": null, "raman_active": true, "kinetic_energy": "Se 54%, Cd 38%"}, {"frequency_cm-1": 192, "symmetry": "B2g", "relative_intensity": null, "raman_active": true, "kinetic_energy": "Se 62%, Cd 32%"}, {"frequency_cm-1": 199, "symmetry": "Ag", "relative_intensity": null, "raman_active": true, "kinetic_energy": "Zn 67%, Se 32%", "motion": "stretches Zn–Se"}, {"frequency_cm-1": 204, "symmetry": "B3u (∥ a)", "relative_intensity": 27, "raman_active": false, "kinetic_energy": "Zn 63%, Se 36%", "motion": "stretches Zn–Se"}, {"frequency_cm-1": 211, "symmetry": "B1u (∥ c)", "relative_intensity": 15, "raman_active": false, "kinetic_energy": "Se 59%, Zn 39%", "motion": "stretches Zn–Se"}, {"frequency_cm-1": 212, "symmetry": "B2g", "relative_intensity": null, "raman_active": true, "kinetic_energy": "Se 72%, Zn 25%", "motion": "stretches Zn–Se"}, {"frequency_cm-1": 223, "symmetry": "B1u (∥ c)", "relative_intensity": 27, "raman_active": false, "kinetic_energy": "Se 59%, Zn 40%", "motion": "stretches Zn–Se"}, {"frequency_cm-1": 225, "symmetry": "Ag", "relative_intensity": null, "raman_active": true, "kinetic_energy": "Se 65%, Zn 33%", "motion": "stretches Zn–Se"}, {"frequency_cm-1": 226, "symmetry": "B3u (∥ a)", "relative_intensity": 5, "raman_active": false, "kinetic_energy": "Se 63%, Zn 36%", "motion": "stretches Zn–Se"}, {"frequency_cm-1": 246, "symmetry": "B2g", "relative_intensity": null, "raman_active": true, "kinetic_energy": "Zn 50%, Se 47%", "motion": "stretches Zn–Se"}]}}, "structure": {"cell": {"a": 6.739, "b": 3.949, "c": 14.593}, "sites": [["Cd", "4c", 0.1737, 0.25, 0.0909], ["Zn", "4c", 0.3036, 0.25, 0.8374], ["Se", "4c", 0.163, 0.25, 0.6846], ["Se", "4c", 0.2877, 0.25, 0.4305]], "relaxed_in": "r²SCAN+rVV10", "starting_structure": "a calculated one from the Alexandria database"}, "ground_state": {"method": "r²SCAN+rVV10", "program": "dft", "energy_above_hull_meV_per_atom": 85, "magnetic_order": "none"}, "notes_on_the_results": {"notes": ["No line or strength counts as a value, since the structure is unstable.", "The Born charges, as means over directions and each element's atoms, are 2.42 for Cd, 2.19 for Zn and −2.31 for Se. A line's dipole needn't follow from the mean Born charges, since their principal values run from 1.75 to 2.77 for Cd and from −3.10 to −1.72 for Se.", "An imaginary frequency means that in r²SCAN+rVV10 the crystal would distort along that vibration. Moving the atoms along the vibration at 32i cm⁻¹ would lower the space group to P2_1/c.", "The remaining notes are on the crystal's structure and ground state.", "Another structure of this formula, one built by analogy in space group I-42d, lies 81 meV per atom below the crystal."]}, "run_times": {"this_property": ["r²SCAN+rVV10 finite-difference Γ-point phonons with their ground state (16 atoms, 64 k-points): 3.5 min on 16 vCPUs (Intel Xeon).", "r²SCAN DFPT permittivity and Born charges with their ground state (16 atoms, 64 k-points, 512-point k-mesh for the density and further k-points of its own for the field's response): 4.7 min on 16 vCPUs (AMD EPYC).", "Together these used 2.2 vCPU-hours."]}}